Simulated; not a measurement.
{"formula": "DyFe4Si2", "space_group": "Pnnm", "property": "magnetic moments under pressure", "method": {"name": "r²SCAN, from cells of slightly less and more volume with the shape and atoms relaxed, at 0 K", "program": "our DFT code", "known_error": "In our tests of r²SCAN on three strongly magnetic metals, the net moment's fall with pressure was within 12% of the measured one in two of them, but three times too small in YFe₂, and in 29 crystals whose d ln m/d ln V was 1 or more, another meta-GGA found no magnetic order in half, and typically differed by a factor of two in the rest; none of those tests used our PAW files with 4f in the core."}, "notes": ["The remaining notes are on the crystal's structure and ground state.", "Dy is calculated as trivalent, with its 4f electrons held in the core, so their moment and levels are left out. Its PAW file is pslibrary's, regenerated with an added f projector that was set by agreement with VASP.", "r²SCAN puts the magnetic metals Cr, Fe and Co too low in energy beside many of their compounds, so one that has been made can seem unstable, most of all where that element is among its competing phases.", "r²SCAN can give a metal moments that are too large, or that the real one lacks, and can choose the wrong order."], "structure": {"cell": {"a": 6.508, "b": 7.614, "c": 4.002}, "sites": [["Dy", "2a", 0, 0, 0], ["Fe", "4g", 0.1474, 0.377, 0], ["Fe", "4g", 0.4428, 0.1517, 0], ["Si", "4g", 0.2457, 0.6843, 0]], "relaxed_in": "r²SCAN", "starting_structure": "a calculated one from the Materials Project"}, "values": {"log_moment_slope_with_log_volume": 0.87, "hydrostatic_bulk_modulus_GPa": 134}, "ground_state": {"method": "r²SCAN", "program": "our DFT code", "energy_above_hull_meV_per_atom": 21, "magnetic_order_without_4f_moments": "ferromagnetic", "kind_of_order_is_decided_in_this_method": false}, "notes_on_the_results": {"notes": ["With 2% less and more volume (steps of 0.02 in ln V), and the shape and atoms relaxed, in the same magnetic order, the pressure changes by +2.82 and −2.56 GPa, which is a bulk modulus of 134 GPa. Each 1% of volume changes a by 0.43%, b by 0.35% and c by 0.22%.", "The integral of the spin density's size, which is 1.56 μB per atom, changes by −1.75% when squeezed and by +1.72% when stretched, so d ln m/d ln V is 0.87. The net moment changes by −0.138 and +0.143 μB per formula unit.", "The remaining notes are on the crystal's structure and ground state.", "The crystal's relaxation began in space group P4_2/mnm with 14 atoms in the primitive cell, and didn't keep that symmetry."]}, "run_times": {"this_property": ["Our DFT code, r²SCAN relaxation in a fixed cell, 6 runs (14 atoms, 450 k-points, spin-polarised): from 39 s (2 steps) to 82 s (4 steps) on 16 vCPUs (AMD EPYC), summing to 5.5 min."]}}